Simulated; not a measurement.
{"formula": "RbNaZn3O4", "space_group": "Cm", "property": "spin–orbit splittings at the band edges", "method": {"name": "r²SCAN with spin–orbit coupling", "program": "dft", "known_error": "In our tests on 11 semiconductors with no atom heavier than tellurium, r²SCAN's split-off energies were typically 5% under the measured ones (in Carrier and Wei, arXiv:cond-mat/0403409), while its gaps are usually too narrow, and its spin splittings have had only one test against measurement (Sakano et al., arXiv:1205.3005)."}, "notes": ["The bands, and so the gap, were made self-consistent with spin–orbit coupling, with no atom moved.", "The remaining notes are on the crystal's structure and ground state.", "The gap of an oxide of Zn, Cd, In or tetravalent Sn in r²SCAN is often half the real one."], "values": {"r²SCAN_gap_without_the_coupling_eV": 1.79, "r²SCAN_gap_with_the_coupling_eV": 1.79, "valence_top_at": "Γ", "conduction_bottom_at": "Γ", "valence_spin_splitting_meV": 0, "valence_spin_splitting_coefficient_α_eV_Å": "under 0.05", "conduction_spin_splitting_meV": 0, "conduction_spin_splitting_coefficient_α_eV_Å": "under 0.05"}, "structure": {"cell": {"a": 11.837, "b": 3.419, "c": 8.346, "beta": 133.16}, "sites": [["Rb", "2a", 0, 0, 0], ["Na", "2a", 0.3817, 0, 0.5538], ["Zn", "2a", 0.1949, 0, 0.8325], ["Zn", "2a", 0.6376, 0, 0.4485], ["Zn", "2a", 0.8178, 0, 0.1997], ["O", "2a", 0.2142, 0, 0.6226], ["O", "2a", 0.4068, 0, 0.1977], ["O", "2a", 0.6331, 0, 0.8657], ["O", "2a", 0.7418, 0, 0.3393]], "relaxed_in": "r²SCAN", "starting_structure": "a calculated one, made by putting other elements into a structure from the Materials Project or the Crystallography Open Database and relaxing it with the learned potential PET-OMat"}, "ground_state": {"method": "r²SCAN", "program": "dft", "energy_above_hull_meV_per_atom": 8, "magnetic_order": "none"}, "notes_on_the_results": {"notes": ["Without the coupling, neither edge is a threefold level that lies clear of the other bands, so no split-off energy is given.", "Spins at the valence edge: the band's two branches lie within 1 meV of each other. Near Γ they have no splitting that is linear in k, or one with a coefficient under 0.05 eV Å. The fit gives about 0.036, which is too small to be resolved here.", "Spins at the conduction edge: the band's two branches lie within 1 meV of each other. Near Γ they have no splitting that is linear in k, or one with a coefficient under 0.05 eV Å. The fit gives about 0.012, which is too small to be resolved here."]}, "run_times": {"this_property": ["r²SCAN+SOC single point with band energies (9 atoms, 81 k-points, with a search for the band edges over many further k-points): 14 s on 16 vCPUs (AMD EPYC)."]}}